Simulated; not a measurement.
{"title": "Co-reactant's ligand exchange, on α-cristobalite SiO₂(101) with 4.9 single silanols per nm²: first ZrBr₄ binds at O–H and loses Br as HBr; and in this step NH₃ replaces the grafted group's Br with NH₂, releasing HBr", "sort": "co-reactant's ligand exchange", "process": "Steps of this sort occur in a co-reactant's half-cycle of atomic layer deposition. These molecules and this surface are one of many combinations that were calculated for comparison, and need not be a working process.", "equation": "O–ZrBr₃* + NH₃ → O–ZrBr₂(NH₂)* + HBr", "notation": "A star marks what is bound to the surface. The atoms before a grafted atom count the surface's hydrogens that its ligands have taken, and it may be bonded to more.", "surface": "α-cristobalite SiO₂(101) with 4.9 single silanols per nm², carrying the product of O–H* + ZrBr₄ → O–ZrBr₃* + HBr. Its Zr atom is bonded to one O and one OH of the face's own", "molecules": ["ZrBr₄, zirconium tetrabromide", "NH₃, ammonia", "HBr, hydrogen bromide"], "series": [{"series": "on α-cristobalite SiO₂(101) with 4.9 single silanols per nm²: first MBr₄ binds at O–H and loses Br as HBr; and in this step NH₃ replaces the grafted group's Br with NH₂, releasing HBr", "what_changes": "the central atom M", "here": "Zr"}, {"series": "on α-cristobalite SiO₂(101) with 4.9 single silanols per nm²: first ZrL₄ binds at O–H and loses L as HL; and in this step NH₃ replaces the grafted group's L with NH₂, releasing HL", "what_changes": "the ligand L", "here": "Br"}, {"series": "on α-cristobalite SiO₂(101) with 4.9 single silanols per nm²: first ZrBr₄ binds at O–H and loses Br as HBr; and in this step HY replaces the grafted group's Br with Y, releasing HBr", "what_changes": "the molecule HY", "here": "NH₃"}], "method": {"slab": "The slab was cut from the bulk crystal, with two sheets of tetrahedra. Its lowest layers are held at the bulk's places, and their cut bonds are capped with H. Its top was annealed with the learned potential PET-MAD-S 1.6, and r²SCAN+rVV10 then chose among several forms. The cell has r²SCAN+rVV10's own lattice constants. For this record DFT relaxed all but the 40 held atoms of the slab's 115 (ZrSi₃₂H₁₅O₆₄Br₃), in a periodic cell of 12.86 by 12.86 Å at 99° (1.63 nm²) that is 27.5 Å high. Any DFT that went into making the slab beforehand, as for its lattice constants, was done in our DFT code, another plane-wave PAW code.", "dft": "Plane-wave PAW DFT in VASP 6.6.1, with a cutoff of 500 eV, the Γ point alone, Gaussian smearing of 0.01 eV and a dipole correction. Each gas is one molecule in a box, at the same cutoff. The PAW datasets are VASP's Br_GW, H_GW, N_GW_new, O_GW_new, Si and Zr_sv_GW, whose projectors are applied in real space on slabs. Structures were converged on r²SCAN+rVV10's own forces, to 0.03 eV/Å unless a doubt says otherwise, by our optimiser, in which a learned potential only chooses the next point. Each energy is then a single point from a fresh start, with its total moment held at a whole number. Where a closed shell on a slab had orbitals that polarise easily, or a narrow gap, a start with opposed moments was tried too, and a triplet if that won, if the gap was narrow or, in r²SCAN+rVV10, if one atom had filled and empty levels close together. A molecule with a small gap was tried at other total moments. Other methods began from r²SCAN+rVV10's moments, and on a slab kept an open shell's total. The lowest state is given, and that search can miss a lower one. The values in HSE06-D3(BJ), rev-vdW-DF2 and RPBE are such single points on r²SCAN+rVV10's structures, and not those methods' own minima or saddles. RPBE has no dispersion term, so can put a state that dispersion binds, as it does a large adsorbed molecule, far too high. Short launches in RPBE start each run, seed its spins, and print the charges of r²SCAN+rVV10's orbitals, which they then hold still. Their energies and forces, of which VASP can warn, aren't used.", "search": "Paths were searched with the potential PET-MAD (PET-MAD-S 1.6, learned from r²SCAN without spin), with D3(BJ) added. From 8 choices of reacting atoms it relaxed 197 poses with the bonds half made, tried to climb from 19 of them to saddles, and drove the bonds from 20 other starts, and found 14 paths, repeats included. The choices were of these sorts: at the grafted Zr, with the molecule's hydrogen going straight to the Br; at the grafted Zr, with the molecule's proton passed on by an OH bonded to one Si; at the grafted Zr, with the molecule's proton passed on by an OH bonded to one Si and one Zr. A second learned potential made 139 further searches for saddles and relaxed 200 poses of the adsorbed gas. 8 of the lowest paths were then tried in DFT. The record gives one that runs downhill from the gas if there is one, and otherwise the lowest, preferring those without side reactions. Each saddle has a negative curvature in DFT, and was followed down on both sides. A lower path, or another reaction altogether, may exist. Any barrier between the gas and the path's start wasn't searched for in DFT.", "zero_point_terms": "They are harmonic, from the vibrations of 14 atoms at and around the reacting bonds, with all the others held. Each is for r²SCAN+rVV10's own states, and needn't suit a method whose value is between others. DFT's are from central differences of 0.03 Å, which soften the turning of an X–H, so that a free H₂'s or HF's reads up to about 200i cm⁻¹. "}, "known_errors": ["This sort of step missed our check against measurements. Against 4 measured apparent activation energies, of silanes with silica's OH and of water with Al–CH₃, with zero-point terms added, r²SCAN+rVV10 was off by 0.27 eV on average (31% of their mean size), and too low in 2. On the same structures the error was 0.26 eV (30%) in HSE06-D3(BJ), 0.28 eV (33%) in rev-vdW-DF2, 0.48 eV (56%) in RPBE. Of 5 differences over 0.3 eV between those cases, r²SCAN+rVV10 had the right sign in 3, and was off by 0.45 eV (55%) on average. One reference was measured in supercritical CO₂, and one is our slope through two measured rates. No barrier of a metal precursor, or on a nitride, was checked. As a rough test of energies, one molecule's ligand exchanges in r²SCAN+rVV10 released this share of a whole cycle's measured heat, which includes the film's condensation: 72% for Al₂O₃. These checks, and any counts of repeated searches, are from calculations in our DFT code, another code. On our DFT code's structures for 81 cases, VASP's barriers and energies differed from that code's by a mean 0.016 eV in r²SCAN+rVV10 (1.4% of their mean size), by 0.009 eV or less in HSE06-D3(BJ) and RPBE (under 1%), and by 0.031 eV in rev-vdW-DF2 (3%). In the 38 quickest of 64 cases that were repeated whole, r²SCAN+rVV10's values differed by a median 0.013 eV (1%). But three of those searches ended with another path or site, and had values up to fourfold, or 1.5 eV, apart.", "In 97 random steps of this kind, searched with one potential, a second search with twice the tries found a path more than 0.1 eV lower, or one with no barrier, in 16, where barriers averaged 0.9 eV. Three slower ones hadn't ended, and neither search can find a mechanism that wasn't among its routes.", "In our DFT code, a finer k-mesh moved barriers and reaction energies by under 0.01 eV on average (under 1%), and by 0.17 eV at most.", "Energies are electronic ones, extrapolated to no smearing, with no zero-point, thermal or entropy terms and no spin–orbit coupling. They hold for this slab and coverage, and the slab's size wasn't varied for this case."], "reacting_bonds": {"site_and_mechanism": "at the grafted Zr, with the molecule's proton passed on by an OH bonded to one Si", "bonds_to_form": ["Zr112–N116", "H117–O97", "H101–Br115"], "bonds_to_break": ["N116–H117", "O97–H101"], "bonds_free_to_break_or_stay": ["Zr112–Br115"]}, "outcome": "One saddle was found on the path. The path's largest rise is from the path's start to the products apart.", "values": [{"quantity": "barrier", "definition": "The energy of the saddle less that of the path's start.", "eV": {"r²SCAN+rVV10": 1.89, "HSE06-D3(BJ)": 1.89, "rev-vdW-DF2": 1.77, "RPBE": 1.86}, "agreement": "The slab's 3 methods with dispersion span 0.12 eV, or 6% of r²SCAN+rVV10's value.", "zero_point_term_to_add_eV": {"r²SCAN+rVV10": -0.26}}, {"quantity": "saddle's energy from the gas", "definition": "The energy of the saddle less that of the reactants apart. It's negative where the saddle lies below the gas's level.", "eV": {"r²SCAN+rVV10": 0.68, "HSE06-D3(BJ)": 0.74, "rev-vdW-DF2": 0.65, "RPBE": 1.15}, "agreement": "The slab's 3 methods with dispersion agree on the sign, and span 0.09 eV, or 13% of r²SCAN+rVV10's value. RPBE, without dispersion, has the same sign as r²SCAN+rVV10.", "zero_point_term_to_add_eV": {"r²SCAN+rVV10": -0.13}}, {"quantity": "reverse barrier", "definition": "The energy of the saddle less that of the path's end.", "eV": {"r²SCAN+rVV10": 0.25, "HSE06-D3(BJ)": 0.31, "rev-vdW-DF2": 0.25, "RPBE": 0.46}, "agreement": "The slab's 3 methods with dispersion span 0.06 eV, or 24% of r²SCAN+rVV10's value.", "zero_point_term_to_add_eV": {"r²SCAN+rVV10": -0.07}}, {"quantity": "largest rise", "definition": "Each method's own largest rise from one state to a later one, between the reactants and the products, among the states that it calculated. In r²SCAN+rVV10 it's from the path's start to the products apart.", "eV": {"r²SCAN+rVV10": 2.19, "HSE06-D3(BJ)": 2.19, "rev-vdW-DF2": 2.06, "RPBE": 1.86}, "agreement": "The slab's 3 methods with dispersion span 0.13 eV, or 6% of r²SCAN+rVV10's value.", "zero_point_term_to_add_eV": {"r²SCAN+rVV10": -0.23}}, {"quantity": "adsorption energy", "definition": "The energy of the path's start less that of the reactants apart. It's negative where the gas binds, before it reacts. Only places near the reacting sites were searched.", "eV": {"r²SCAN+rVV10": -1.21, "HSE06-D3(BJ)": -1.16, "rev-vdW-DF2": -1.13, "RPBE": -0.72}, "agreement": "The slab's 3 methods with dispersion agree on the sign, and span 0.08 eV, or 7% of r²SCAN+rVV10's value. RPBE, without dispersion, has the same sign as r²SCAN+rVV10.", "zero_point_term_to_add_eV": {"r²SCAN+rVV10": 0.13}}, {"quantity": "reaction energy", "definition": "The energy of the products apart less that of the reactants apart. It's negative where the step releases energy. The surface after was relaxed from this path's end, and may not be in its lowest form.", "eV": {"r²SCAN+rVV10": 0.98, "HSE06-D3(BJ)": 1.04, "rev-vdW-DF2": 0.93, "RPBE": 0.93}, "agreement": "The slab's 3 methods with dispersion agree on the sign, and span 0.11 eV, or 11% of r²SCAN+rVV10's value. RPBE, without dispersion, has the same sign as r²SCAN+rVV10.", "zero_point_term_to_add_eV": {"r²SCAN+rVV10": -0.1}}, {"quantity": "reaction energy to the lowest product found", "definition": "The same equation's energy, to the lowest product of a separate search over sites and conformers, which a learned potential proposed and DFT relaxed. No path to that product was calculated. This case's series take this value. Its route or site, before it relaxed: at the grafted Zr, with the molecule's proton passed on by an OH bonded to one Si. In it O105 is bonded to H117 and Si82; Zr112 is bonded to O98, N116, O104, Br114 and Br115; N116 is bonded to H119, H118 and Zr112; H117 is bonded to O105.", "eV": {"r²SCAN+rVV10": 0.87, "HSE06-D3(BJ)": 0.91, "rev-vdW-DF2": 0.83, "RPBE": 0.73}, "agreement": "The slab's 3 methods with dispersion agree on the sign, and span 0.08 eV, or 9% of r²SCAN+rVV10's value. RPBE, without dispersion, has the same sign as r²SCAN+rVV10."}, {"quantity": "reaction energy before anything leaves", "definition": "The energy of the path's end less that of the reactants apart.", "eV": {"r²SCAN+rVV10": 0.43, "HSE06-D3(BJ)": 0.43, "rev-vdW-DF2": 0.39, "RPBE": 0.68}, "agreement": "The slab's 3 methods with dispersion agree on the sign, and span 0.04 eV, or 9% of r²SCAN+rVV10's value. RPBE, without dispersion, has the same sign as r²SCAN+rVV10.", "zero_point_term_to_add_eV": {"r²SCAN+rVV10": -0.06}}, {"quantity": "desorption energy of what leaves", "definition": "The energy of the products apart less that of the path's end. It includes the surface's relaxation afterwards, and no barrier to it was searched for.", "eV": {"r²SCAN+rVV10": 0.55, "HSE06-D3(BJ)": 0.61, "rev-vdW-DF2": 0.54, "RPBE": 0.25}, "agreement": "The slab's 3 methods with dispersion agree on the sign, and span 0.07 eV, or 13% of r²SCAN+rVV10's value. RPBE, without dispersion, has the same sign as r²SCAN+rVV10.", "zero_point_term_to_add_eV": {"r²SCAN+rVV10": -0.04}}], "rate_constants": {"about": "log₁₀ of rates in s⁻¹ over one saddle at one site, by harmonic transition-state theory. Each takes its method's energies, and r²SCAN+rVV10's quantum vibrations of the atoms that the zero-point terms cover, with those under 50 cm⁻¹ raised to that. The spread is that of the methods with dispersion. It isn't the whole error, since tunnelling, other paths, anharmonic motion and the other atoms' entropy are left out. None is given where a barrier is too low for the theory, or from a molecule that the method binds by under 3kT. They haven't been checked against measurements, and aren't rates of growth or etching.", "tables": [{"of": "From the gas over the saddle. It's for a free site and an ideal gas at 1 Torr, and holds while adsorbed molecules mostly desorb again. None is given where they would mostly fill the site. The products lie above this saddle, so the whole step can be far slower.", "rates": [{"celsius": 300, "log10_per_second": {"r²SCAN+rVV10": -3.0, "HSE06-D3(BJ)": -3.5, "rev-vdW-DF2": -2.7, "RPBE": -7.1}, "spread_in_decades": 0.8}, {"celsius": 400, "log10_per_second": {"r²SCAN+rVV10": -2.3, "HSE06-D3(BJ)": -2.8, "rev-vdW-DF2": -2.1, "RPBE": -5.8}, "spread_in_decades": 0.7}]}, {"of": "From the path's start over the saddle. The molecule can desorb instead, so this doesn't rank gases by how readily they react. The products lie above this saddle, so the whole step can be far slower.", "rates": [{"celsius": 100, "log10_per_second": {"r²SCAN+rVV10": -9.4, "HSE06-D3(BJ)": -9.6, "rev-vdW-DF2": -7.9, "RPBE": -9.1}, "spread_in_decades": 1.7}, {"celsius": 200, "log10_per_second": {"r²SCAN+rVV10": -4.8, "HSE06-D3(BJ)": -4.9, "rev-vdW-DF2": -3.6, "RPBE": -4.6}, "spread_in_decades": 1.3}, {"celsius": 300, "log10_per_second": {"r²SCAN+rVV10": -1.8, "HSE06-D3(BJ)": -1.9, "rev-vdW-DF2": -0.8, "RPBE": -1.6}, "spread_in_decades": 1.1}, {"celsius": 400, "log10_per_second": {"r²SCAN+rVV10": 0.3, "HSE06-D3(BJ)": 0.2, "rev-vdW-DF2": 1.1, "RPBE": 0.5}, "spread_in_decades": 0.9}]}, {"of": "Backwards from the path's end over the saddle. The molecule can desorb instead, so this doesn't rank gases by how readily they react.", "rates": [{"celsius": 100, "log10_per_second": {"r²SCAN+rVV10": 9.8, "HSE06-D3(BJ)": 9.0, "rev-vdW-DF2": 9.8, "RPBE": 7.0}, "spread_in_decades": 0.8}, {"celsius": 200, "log10_per_second": {"r²SCAN+rVV10": 10.3, "HSE06-D3(BJ)": 9.7, "rev-vdW-DF2": 10.3, "RPBE": 8.1}, "spread_in_decades": 0.6}, {"celsius": 300, "log10_per_second": {"r²SCAN+rVV10": 10.7, "HSE06-D3(BJ)": 10.1, "rev-vdW-DF2": 10.6, "RPBE": 8.8}, "spread_in_decades": 0.6}, {"celsius": 400, "log10_per_second": {"r²SCAN+rVV10": 10.9, "HSE06-D3(BJ)": 10.4, "rev-vdW-DF2": 10.8, "RPBE": 9.3}, "spread_in_decades": 0.5}]}]}, "notes": ["HSE06-D3(BJ)'s exact exchange is on VASP's coarser grid (PRECFOCK = Fast). "], "states": {"about": "All of these are r²SCAN+rVV10's, unless a key names another method. An atom's number is its place in the cell, and a bonded neighbour is any atom within about 1.3 times the sum of the covalent radii, which at a saddle can be a mere contact. Energies count from the surface before the step, with any arriving gas far away. An imaginary wavenumber is from DFT's curvature along a direction that the optimiser's model gave, so its size is roughly a lower limit. Stiff vibrations are the harmonic ones above 1300 cm⁻¹, of the atoms around the reacting bonds alone. A slab's gap and edges are those of the whole thin slab at its k-points, surface states and underside included, so they aren't the material's own. Where a molecule has no bound empty level, its LUMO is a state of its box. The dipole is the whole cell's, and is positive where its positive end is on top. Bader's charges are from VASP's smooth valence density, in basins that critic2 found, and in tests lay up to 0.23 e from those of our DFT code (about 6% of Si's, and 10% of H's). ", "in_order": [{"state": "the surface before the step", "is": "a minimum", "lengths_Å": {"H101–Br115": 2.67, "O97–H101": 0.96, "Zr112–Br115": 2.53}, "stiff_vibrations_per_cm": [3541, 3759], "bonded_neighbours_Å": {"O97": "H101 0.96, Si73 1.63", "H101": "O97 0.96", "Zr112": "O98 1.93, O104 2.39, Br114 2.50, Br115 2.53, Br113 2.57", "Br115": "Zr112 2.53"}, "bader_charges_e": {"O97": -1.52, "H101": 0.71, "Zr112": 2.38, "Br115": -0.59}, "gap_eV": {"r²SCAN+rVV10": 3.99, "HSE06-D3(BJ)": 4.79}, "band_edges_from_the_vacuum_eV": {"r²SCAN+rVV10": {"highest_filled": -7.62, "lowest_empty": -3.64}, "HSE06-D3(BJ)": {"highest_filled": -8.13, "lowest_empty": -3.34}}, "dipole_e_Å": -0.45}, {"state": "the arriving gas", "is": "a molecule of NH₃", "lengths_Å": {"N116–H117": 1.01}, "stiff_vibrations_per_cm": [1663, 1665, 3449, 3570, 3574], "bonded_neighbours_Å": {"N116": "H118 1.01, H117 1.01, H119 1.01", "H117": "N116 1.01"}, "bader_charges_e": {"N116": -1.23, "H117": 0.41}, "homo_lumo_gap_eV": {"r²SCAN+rVV10": 6.21, "HSE06-D3(BJ)": 6.75}}, {"state": "the path's start", "is": "a minimum", "energy_eV": -1.21, "lengths_Å": {"Zr112–N116": 2.36, "H117–O97": 1.92, "H101–Br115": 3.75, "N116–H117": 1.03, "O97–H101": 0.97, "Zr112–Br115": 2.63}, "stiff_vibrations_per_cm": [1631, 1657, 3324, 3477, 3535, 3596, 3719], "bonded_neighbours_Å": {"O97": "H101 0.97, Si73 1.63", "H101": "O97 0.97", "Zr112": "O98 1.98, O104 2.43, N116 2.36, Br114 2.51, Br113 2.59, Br115 2.63", "Br115": "Zr112 2.63", "N116": "H118 1.02, H119 1.02, H117 1.03, Zr112 2.36", "H117": "N116 1.03"}, "bader_charges_e": {"O97": -1.49, "H101": 0.69, "Zr112": 2.44, "Br115": -0.64, "N116": -1.36, "H117": 0.51, "sum over the atoms from the gas": 0.09}, "gap_eV": {"r²SCAN+rVV10": 3.97, "HSE06-D3(BJ)": 4.82}, "dipole_e_Å": -0.62}, {"state": "the saddle", "is": "a saddle", "energy_eV": 0.68, "lengths_Å": {"Zr112–N116": 2.14, "H117–O97": 1.09, "H101–Br115": 1.53, "N116–H117": 1.47, "O97–H101": 1.53, "Zr112–Br115": 4.23}, "angles_deg": {"H117–N116–Zr112": 123, "Br115–Zr112–N116": 52, "N116–H117–O97": 167, "H101–O97–H117": 90, "O97–H101–Br115": 161, "Zr112–Br115–H101": 77}, "imaginary_wavenumber_per_cm": 210, "stiff_vibrations_per_cm": [1507, 1538, 1823, 3142, 3403, 3481], "bonded_neighbours_Å": {"O97": "H117 1.09, Si73 1.62", "H101": "Br115 1.53", "Zr112": "O98 1.92, O104 2.35, N116 2.14, Br114 2.52, Br113 2.59", "Br115": "H101 1.53", "N116": "H118 1.02, H119 1.02, Zr112 2.14", "H117": "O97 1.09"}, "bader_charges_e": {"O97": -1.47, "H101": 0.36, "Zr112": 2.46, "Br115": -0.36, "N116": -1.42, "H117": 0.63}, "gap_eV": {"r²SCAN+rVV10": 4.09, "HSE06-D3(BJ)": 4.94}, "dipole_e_Å": -0.37}, {"state": "the path's end", "is": "a minimum", "energy_eV": 0.43, "lengths_Å": {"Zr112–N116": 2.07, "H117–O97": 0.99, "H101–Br115": 1.5, "N116–H117": 1.87, "O97–H101": 3.47, "Zr112–Br115": 4.66}, "stiff_vibrations_per_cm": [1531, 1810, 3249, 3331, 3424, 3528], "bonded_neighbours_Å": {"O97": "H117 0.99, Si73 1.61", "H101": "Br115 1.50", "Zr112": "O98 1.95, O104 2.39, N116 2.07, Br114 2.51, Br113 2.57", "Br115": "H101 1.50", "N116": "H119 1.02, H118 1.02, Zr112 2.07", "H117": "O97 0.99"}, "bader_charges_e": {"O97": -1.51, "H101": 0.32, "Zr112": 2.44, "Br115": -0.33, "N116": -1.46, "H117": 0.67}, "gap_eV": {"r²SCAN+rVV10": 4.33, "HSE06-D3(BJ)": 5.23}, "dipole_e_Å": -0.35}, {"state": "the surface after the step", "is": "a minimum", "lengths_Å": {"Zr112–N116": 2.08, "H117–O97": 0.98, "N116–H117": 1.95}, "stiff_vibrations_per_cm": [1531, 3356, 3452, 3462, 3540], "bonded_neighbours_Å": {"O97": "H117 0.98, Si73 1.63", "Zr112": "O98 1.94, O104 2.37, N116 2.08, Br114 2.52, Br113 2.57", "N116": "H119 1.02, H118 1.02, Zr112 2.08", "H117": "O97 0.98"}, "bader_charges_e": {"O97": -1.51, "Zr112": 2.44, "N116": -1.44, "H117": 0.68}, "gap_eV": {"r²SCAN+rVV10": 4.34, "HSE06-D3(BJ)": 5.22}, "band_edges_from_the_vacuum_eV": {"r²SCAN+rVV10": {"highest_filled": -7.4, "lowest_empty": -3.06}, "HSE06-D3(BJ)": {"highest_filled": -7.97, "lowest_empty": -2.75}}, "dipole_e_Å": -0.22}, {"state": "the leaving gas", "is": "a molecule of HBr", "lengths_Å": {"H101–Br115": 1.42}, "stiff_vibrations_per_cm": [2647], "bonded_neighbours_Å": {"H101": "Br115 1.42", "Br115": "H101 1.42"}, "bader_charges_e": {"H101": 0.13, "Br115": -0.13}, "homo_lumo_gap_eV": {"r²SCAN+rVV10": 6.78, "HSE06-D3(BJ)": 7.31}}]}, "structures": {"about": "Positions in Å of the reacting groups and the atoms that hold them, with the vacuum along +z. The slab is periodic in its plane, so two bonded atoms may be printed a cell apart. The minima and saddles are r²SCAN+rVV10's.", "the path's start": "Si73 4.94 7.46 12.35; O97 5.09 8.06 13.86; O98 1.70 11.23 13.87; H101 5.97 8.18 14.23; O104 4.67 11.57 14.14; Zr112 2.72 11.24 15.56; Br113 3.12 13.75 16.07; Br114 0.82 10.93 17.17; Br115 4.79 10.44 16.97; N116 2.65 8.90 15.29; H117 3.48 8.54 14.81; H118 2.65 8.48 16.22; H119 1.82 8.55 14.81", "the saddle": "Si73 4.90 7.47 12.42; O97 5.01 8.16 13.89; O98 1.52 11.28 13.75; H101 5.99 8.84 14.84; O104 4.67 11.54 14.17; Zr112 2.63 11.26 15.30; Br113 3.34 13.59 16.19; Br114 0.88 10.93 17.08; Br115 6.53 9.76 15.94; N116 3.26 9.22 15.41; H117 4.17 8.60 14.43; H118 3.77 8.96 16.25; H119 2.42 8.64 15.41", "the path's end": "Si73 4.93 7.42 12.39; O97 5.15 7.97 13.88; O98 1.68 11.19 13.80; H101 7.92 9.60 15.21; O104 4.77 11.63 14.21; Zr112 2.75 11.26 15.43; Br113 3.28 13.62 16.29; Br114 0.92 10.68 17.05; Br115 7.34 10.71 16.02; N116 3.86 9.56 15.82; H117 4.52 8.52 14.40; H118 4.85 9.61 16.05; H119 3.44 8.86 16.43"}, "run_times": ["search for the lowest product with the learned potential PET-MAD and D3(BJ), 2 runs (117 to 119 atoms): 573 to 588 s each on 16 vCPUs (AMD EPYC).", "first guesses at the step's saddles with the learned potential PET-MAD and D3(BJ), 2 runs (117 to 119 atoms): 316 to 483 s each on 16 vCPUs (AMD EPYC).", "relaxations with a learned potential, and not DFT, 3 runs (115 to 119 atoms): 22 to 65 s each on one shared H100.", "checks of the proposed structures with the learned potential PET-MAD and D3(BJ), 3 runs (117 to 119 atoms): 38 to 286 s each on 8 vCPUs (AMD EPYC).", "r²SCAN+rVV10 relaxation in VASP, with the learned potential PET-MAD choosing the steps, 15 runs (112 to 119 atoms): 284 to 1,050 s each on 32 vCPUs (AMD EPYC, Intel Xeon).", "r²SCAN+rVV10 single point in VASP, after a rough start in RPBE, 18 runs (112 to 119 atoms): 289 to 1,324 s each on 32 vCPUs (AMD EPYC, Intel Xeon).", "r²SCAN+rVV10 relaxation of a molecule in VASP, with the learned potential PET-MAD choosing the steps, 3 runs (2 to 5 atoms): 53 to 219 s each on 8 vCPUs (AMD EPYC, Intel Xeon).", "r²SCAN+rVV10 single point of a molecule in VASP, after a rough start in RPBE, 3 runs (2 to 5 atoms): 69 to 170 s each on 8 vCPUs (AMD EPYC).", "search for the step's paths with the learned potential PET-MAD and D3(BJ) (119 atoms): 4,075 s on 16 vCPUs (Intel Xeon).", "searches for saddles and their ends with a learned potential, and not DFT, 3 runs (119 atoms): 7 to 298 s each on one shared H100.", "turning groups about their bonds, with no energies: 4 s on 4 vCPUs (AMD EPYC).", "r²SCAN+rVV10 search for saddles and their ends in VASP, with the learned potential PET-MAD choosing the steps (119 atoms): 10,564 s on 32 vCPUs (Intel Xeon).", "rev-vdW-DF2 single point in VASP, after a rough start in RPBE, 6 runs (115 to 119 atoms): 415 to 699 s each on 16 vCPUs (AMD EPYC, Intel Xeon).", "RPBE single point in VASP, after a rough start in RPBE, 6 runs (115 to 119 atoms): 314 to 481 s each on 16 vCPUs (AMD EPYC, Intel Xeon).", "HSE06-D3(BJ) single point in VASP, after a rough start in RPBE, 6 runs (115 to 119 atoms): 1,484 to 2,773 s each on 32 vCPUs (AMD EPYC, Intel Xeon).", "rev-vdW-DF2 single point of a molecule in VASP, after a rough start in RPBE, 2 runs (2 to 4 atoms): 23 to 33 s each on 8 vCPUs (AMD EPYC, Intel Xeon).", "RPBE single point of a molecule in VASP, after a rough start in RPBE, 2 runs (2 to 4 atoms): 13 to 15 s each on 8 vCPUs (AMD EPYC, Intel Xeon).", "HSE06-D3(BJ) single point of a molecule in VASP, after a rough start in RPBE, 2 runs (2 to 4 atoms): 19 to 26 s each on 8 vCPUs (AMD EPYC, Intel Xeon).", "r²SCAN+rVV10 force constants by finite differences in VASP, 5 runs (115 to 119 atoms): 6,070 to 8,612 s each on 32 vCPUs (AMD EPYC, Intel Xeon).", "r²SCAN+rVV10 force constants by finite differences in VASP, 2 runs (2 to 4 atoms): 186 to 578 s each on 8 vCPUs (AMD EPYC, Intel Xeon)."]}